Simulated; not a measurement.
{"material": "amorphous SiO₂/largely crystalline HfO₂ with an oxide layer of 50% V and 50% Y", "family": "dipole layers between amorphous silica and largely crystalline hafnia", "design": {"dopant": "V", "codopant": "Y", "share": 50}, "added_cations_1e14_per_cm2": {"V": 3.63, "Y": 3.63}, "method": "Learned potentials made this structure. NEP89 quenched the two films, and PET-MAD relaxed them, and then, with every mass set to 25 u, melted the middle of the stack at 5000 K, held it at 3200 K for 4.5 ps, cooled it to 1400 K in 9 ps and then to 100 K, and relaxed it. r²SCAN at 500 eV (PAW, Γ point, dipole correction) then relaxed it for up to 12 steps, towards 0.12 eV/Å. Atoms tagged 0 stayed where the potentials put them, and those tagged 2 moved as one body. The undoped stacks' and crystalline oxides' values were calculated beforehand in the DFT code, with the same PAW files. A threshold shift is the vacuum step of a blank, which is the same stack with a layer of HfO₂, less this stack's.", "check_against_measurements": "This method missed its check: for six elements, differences between mean shifts were 0.32 V off, where 0.25 was allowed and predicting no change gives 0.44. That supports a large change's direction, and not its size. The other quantities are unchecked. No measured shift was compared for V. Measured with Y alone, in other stacks: −0.14 V for 0.1 nm of its oxide, and −0.22 V for 0.7 nm (Zheng et al., IEEE Transactions on Electron Devices, 2022).", "limits": "There is no silicon channel, gate metal or fixed charge, and the layer was put at the interface by hand. The potentials have no explicit long-range electrostatics. PET-MAD's energies favour large dipoles more than r²SCAN's do, so it probably exaggerates differences between layers. The slab's free faces can set its gap. The melt's height is fixed by an assumed volume for each oxide, which the added thickness mostly repeats.", "note": "This is one small glass. Its step scatters from glass to glass by 0.6 to 1.2 V, depending on the layer, so only the mean of many is a prediction. A state's shares are as the DFT code divides it among the atoms, and another division would give other shares.", "zero_of_the_shifts": "The blank only adds HfO₂ to HfO₂, which should shift nothing, yet its vacuum step lies 0.26 ± 0.05 V from that of the stack with no layer, for an unknown cause. So the zero of these shifts is unsure by about that much, and those from the blank were mostly more negative than the measured ones. This layer's mean shift is negative from the blank and positive from the stack with no layer, so the calculation doesn't show which way it moves a threshold.", "threshold_shift_of_all_cells_V": {"mean": -0.261, "standard_error": 0.068, "cells": 127, "mean_from_the_stack_with_no_layer": 0.007}, "r2SCAN": {"vacuum_step_hafnia_less_silica_eV": -1.762, "slab_gap_eV": 2.179, "highest_filled_state_shares": {"Si": 0.0, "O": 0.94, "Hf": 0.02, "V": 0.02, "Y": 0.02}, "lowest_empty_state_shares": {"Si": 0.0, "O": 0.24, "Hf": 0.04, "V": 0.72, "Y": 0.0}, "threshold_shift_V": -0.155, "largest_force_left_eV_per_angstrom": 0.379, "dopants": {"V": {"effective_coordination_number": 4.06, "oxygen_bond_angstrom": 1.749, "share_of_its_oxygens_on_Si": 0.11, "share_of_its_oxygens_on_Hf": 0.5}, "Y": {"effective_coordination_number": 5.1, "oxygen_bond_angstrom": 2.234, "share_of_its_oxygens_on_Si": 0.24, "share_of_its_oxygens_on_Hf": 0.41}}, "Si_O_Si_bridges": 45, "oxygens_on_one_Si": 6, "O_O_bonds": 0}, "structure_from_the_learned_potentials": {"cell_angstrom": [10.5, 10.5, 30.0], "elements": "Si Si O O Si O Si O O O O O Si O O O Si O O O O Si O O Si O O O O O Si O O O O O O Si O O Si O O O Si O O O O O O Si O Si O O O Si O Si Si O Si Si Si Si Si O Si O Si O O O O Hf O Hf O O Hf O O Hf Hf Hf O Hf Hf O Hf O O O O O O O O Hf Hf O O O Hf Hf O Hf O O O O O Hf O O Hf Hf O O O Hf O O O O O Hf O O O Hf Hf O O O O Hf Hf Hf O O O O O O O V O O O O O O Y V O O V Y O V Y O O Y O O", "tags": "111011001010100101001111001110011000111011100111001000000111101000000110222122221111121121111222212122212212221121122211112111211122212211212121111111111111111111111111", "positions_angstrom": [[9.846, 7.453, 11.586], [10.006, 4.488, 11.45], [9.159, 7.776, 10.181], [8.092, 8.083, 7.96], [0.109, 2.435, 9.209], [8.735, 7.515, 12.747], [3.524, 4.917, 7.985], [3.116, 3.634, 7.041], [3.476, 0.997, 11.023], [4.098, 6.416, 5.494], [4.575, 3.185, 11.711], [0.769, 2.7, 6.064], [10.368, 0.996, 13.353], [2.774, 8.664, 6.464], [2.64, 6.227, 7.626], [7.624, 1.812, 9.961], [5.498, 5.743, 6.126], [0.219, 3.528, 10.391], [1.29, 6.825, 5.538], [4.812, 10.078, 6.058], [2.709, 9.166, 10.996], [4.79, 3.521, 10.15], [0.069, 6.008, 11.407], [5.288, 9.662, 10.454], [6.309, 0.128, 6.252], [5.06, 5.32, 7.632], [6.733, 6.723, 14.258], [0.331, 8.652, 11.749], [3.549, 4.374, 9.514], [6.863, 2.955, 7.695], [2.055, 2.389, 7.021], [5.122, 2.142, 9.326], [2.211, 8.208, 13.497], [10.346, 6.828, 7.879], [1.585, 2.335, 8.579], [8.13, 5.674, 8.973], [1.188, 0.161, 12.872], [6.283, 9.981, 11.701], [3.556, 1.859, 13.698], [6.619, 6.899, 6.07], [8.74, 0.945, 10.769], [10.013, 0.994, 9.725], [6.791, 6.503, 11.391], [3.594, 10.123, 8.493], [2.75, 7.057, 6.233], [8.406, 4.478, 11.282], [6.091, 4.438, 10.025], [6.318, 8.736, 12.791], [6.418, 1.572, 5.492], [9.166, 7.465, 5.638], [7.84, 10.153, 11.212], [3.431, 10.082, 6.886], [10.021, 4.987, 6.127], [7.791, 7.989, 6.352], [2.642, 0.963, 6.522], [6.151, 4.342, 5.518], [6.517, 0.387, 7.837], [1.726, 9.181, 12.329], [9.437, 1.536, 12.114], [3.734, 10.126, 10.157], [4.276, 1.686, 12.286], [9.66, 3.036, 8.048], [7.342, 5.316, 10.392], [9.029, 7.041, 8.799], [10.364, 6.546, 6.268], [6.956, 3.012, 6.062], [6.589, 1.735, 8.722], [8.534, 3.008, 5.665], [9.867, 3.431, 6.473], [1.545, 4.602, 15.07], [7.137, 7.268, 12.796], [7.341, 9.453, 5.799], [6.072, 7.377, 24.501], [8.464, 9.126, 22.494], [3.264, 0.376, 24.449], [5.831, 3.72, 19.024], [5.743, 2.127, 22.69], [9.881, 0.373, 22.979], [6.071, 0.377, 24.502], [3.215, 9.128, 22.492], [0.388, 7.375, 18.763], [1.629, 8.792, 17.787], [10.407, 5.271, 19.057], [3.166, 2.059, 20.165], [0.732, 0.051, 18.71], [7.216, 9.126, 24.079], [2.163, 7.025, 19.718], [8.436, 2.29, 20.449], [4.63, 7.377, 22.975], [6.935, 1.067, 17.003], [3.183, 9.104, 20.254], [10.333, 3.963, 12.926], [4.462, 8.862, 18.641], [5.743, 5.626, 22.689], [3.214, 2.128, 22.492], [0.822, 0.373, 24.505], [3.214, 5.63, 22.492], [1.147, 1.872, 19.681], [8.512, 3.878, 24.453], [8.6, 5.655, 20.332], [1.968, 5.624, 24.08], [6.071, 3.878, 24.503], [0.492, 9.125, 22.692], [6.728, 1.784, 19.552], [7.217, 5.626, 24.08], [1.967, 2.124, 24.08], [8.01, 6.403, 18.543], [7.216, 2.126, 24.08], [0.822, 3.875, 24.508], [3.263, 3.876, 24.448], [7.226, 7.32, 20.661], [4.45, 7.431, 20.846], [8.464, 2.128, 22.495], [6.008, 7.433, 18.99], [4.792, 10.259, 16.58], [3.264, 7.377, 24.451], [9.88, 7.374, 22.98], [4.631, 3.878, 22.975], [4.255, 0.371, 20.808], [9.722, 3.846, 20.93], [7.248, 4.128, 20.374], [3.429, 5.643, 20.38], [0.492, 5.624, 22.693], [9.712, 9.058, 18.75], [4.433, 3.733, 20.813], [9.815, 7.361, 20.748], [0.491, 2.125, 22.695], [5.652, 0.403, 18.386], [4.933, 5.594, 18.989], [9.243, 0.415, 20.73], [0.824, 7.374, 24.504], [1.968, 9.123, 24.079], [9.88, 3.874, 22.98], [9.714, 0.614, 16.935], [8.513, 7.377, 24.454], [8.513, 0.375, 24.452], [2.141, 4.081, 19.865], [8.465, 8.994, 20.355], [4.631, 0.378, 22.977], [8.349, 2.424, 16.981], [5.742, 9.127, 22.689], [2.868, 0.248, 18.723], [8.464, 5.628, 22.495], [10.421, 6.781, 16.944], [5.663, 0.778, 12.471], [1.266, 9.595, 20.324], [0.416, 2.086, 14.418], [10.403, 4.437, 14.588], [0.187, 8.996, 15.435], [6.181, 7.243, 16.982], [9.396, 2.663, 18.665], [4.425, 2.284, 18.561], [1.203, 3.388, 17.458], [7.026, 3.872, 17.432], [8.217, 6.305, 16.38], [3.156, 9.612, 16.971], [2.24, 0.309, 16.204], [9.974, 6.043, 14.528], [0.629, 3.645, 18.966], [2.295, 2.326, 15.306], [8.021, 8.782, 15.872], [9.337, 9.865, 15.706], [1.421, 7.208, 15.271], [9.168, 0.197, 14.181], [6.881, 9.447, 19.174], [5.705, 8.463, 15.372], [3.422, 8.197, 15.973], [9.133, 3.868, 15.705]]}, "structure_after_r2SCAN": {"cell_angstrom": [10.5, 10.5, 30.0], "elements": "Si Si O O Si O Si O O O O O Si O O O Si O O O O Si O O Si O O O O O Si O O O O O O Si O O Si O O O Si O O O O O O Si O Si O O O Si O Si Si O Si Si Si Si Si O Si O Si O O O O Hf O Hf O O Hf O O Hf Hf Hf O Hf Hf O Hf O O O O O O O O Hf Hf O O O Hf Hf O Hf O O O O O Hf O O Hf Hf O O O Hf O O O O O Hf O O O Hf Hf O O O O Hf Hf Hf O O O O O O O V O O O O O O Y V O O V Y O V Y O O Y O O", "tags": "111011001010100101001111001110011000111011100111001000000111101000000110222122221111121121111222212122212212221121122211112111211122212211212121111111111111111111111111", "positions_angstrom": [[9.924, 7.3, 11.64], [10.011, 4.39, 11.491], [9.394, 7.715, 10.182], [8.092, 8.083, 7.96], [0.1, 2.395, 9.193], [8.699, 7.218, 12.673], [3.524, 4.917, 7.985], [3.116, 3.634, 7.041], [3.54, 0.883, 11.011], [4.098, 6.416, 5.494], [4.595, 3.11, 11.673], [0.769, 2.7, 6.064], [10.27, 0.712, 13.435], [2.774, 8.664, 6.464], [2.64, 6.227, 7.626], [7.636, 1.776, 9.962], [5.498, 5.743, 6.126], [0.182, 3.444, 10.399], [1.29, 6.825, 5.538], [4.812, 10.078, 6.058], [2.526, 9.152, 10.884], [4.792, 3.479, 10.12], [0.173, 5.866, 11.474], [5.204, 9.437, 10.446], [6.309, 0.128, 6.252], [5.06, 5.32, 7.632], [6.58, 6.393, 13.888], [0.347, 8.474, 12.124], [3.569, 4.375, 9.517], [6.863, 2.955, 7.695], [2.055, 2.389, 7.021], [5.102, 2.098, 9.291], [2.593, 8.269, 13.447], [10.346, 6.828, 7.879], [1.585, 2.335, 8.579], [8.13, 5.674, 8.973], [1.234, 0.104, 12.987], [6.331, 9.825, 11.555], [3.815, 1.595, 13.633], [6.619, 6.899, 6.07], [8.726, 0.815, 10.711], [10.021, 0.948, 9.711], [6.733, 6.531, 11.12], [3.594, 10.123, 8.493], [2.75, 7.057, 6.233], [8.411, 4.5, 11.307], [6.146, 4.306, 9.988], [6.448, 8.654, 12.689], [6.418, 1.572, 5.492], [9.166, 7.465, 5.638], [7.844, 9.966, 10.93], [3.431, 10.082, 6.886], [10.021, 4.987, 6.127], [7.791, 7.989, 6.352], [2.642, 0.963, 6.522], [6.151, 4.342, 5.518], [6.517, 0.387, 7.837], [1.799, 9.12, 12.37], [9.353, 1.201, 12.181], [3.695, 10.018, 10.136], [4.449, 1.569, 12.183], [9.66, 3.036, 8.048], [7.347, 5.25, 10.334], [9.029, 7.041, 8.799], [10.364, 6.546, 6.268], [6.956, 3.012, 6.062], [6.589, 1.735, 8.722], [8.534, 3.008, 5.665], [9.867, 3.431, 6.473], [1.962, 4.015, 14.78], [7.084, 7.125, 12.583], [7.341, 9.453, 5.799], [7.04, 6.566, 24.326], [9.432, 8.315, 22.319], [4.232, -0.435, 24.274], [6.764, 2.867, 18.945], [6.711, 1.316, 22.515], [10.849, -0.438, 22.804], [7.039, -0.434, 24.327], [4.183, 8.317, 22.317], [1.395, 6.714, 18.685], [2.298, 8.255, 17.407], [11.361, 4.594, 18.931], [4.052, 1.26, 20.008], [1.411, -0.688, 18.634], [8.184, 8.315, 23.904], [3.246, 6.211, 19.335], [9.436, 1.5, 20.243], [5.598, 6.566, 22.8], [8.152, 0.131, 16.848], [4.131, 8.291, 20.076], [10.33, 3.672, 12.9], [5.424, 8.154, 18.53], [6.711, 4.815, 22.514], [4.182, 1.317, 22.317], [1.79, -0.438, 24.33], [4.182, 4.819, 22.318], [1.981, 1.136, 19.508], [9.48, 3.067, 24.278], [9.533, 4.841, 20.165], [2.935, 4.813, 23.905], [7.039, 3.067, 24.328], [1.46, 8.314, 22.517], [7.703, 0.919, 19.482], [8.185, 4.815, 23.905], [2.935, 1.313, 23.904], [8.737, 5.429, 18.435], [8.184, 1.315, 23.905], [1.79, 3.064, 24.332], [4.23, 3.065, 24.273], [8.169, 6.498, 20.534], [5.389, 6.618, 20.679], [9.432, 1.317, 22.32], [6.851, 6.616, 18.897], [5.552, 9.768, 16.543], [4.232, 6.566, 24.276], [10.848, 6.563, 22.805], [5.599, 3.067, 22.8], [5.098, -0.43, 20.664], [10.727, 3.051, 20.742], [8.22, 3.266, 20.27], [4.355, 4.811, 20.196], [1.46, 4.814, 22.518], [10.476, 8.243, 18.57], [5.342, 2.911, 20.669], [10.749, 6.558, 20.592], [1.459, 1.314, 22.52], [6.743, -0.372, 18.202], [5.863, 4.736, 18.875], [10.316, -0.389, 20.464], [1.792, 6.563, 24.329], [2.936, 8.312, 23.904], [10.848, 3.063, 22.806], [10.655, 0.002, 16.965], [9.481, 6.566, 24.279], [9.481, -0.436, 24.277], [3.064, 3.29, 19.681], [9.356, 8.167, 20.214], [5.599, -0.433, 22.802], [9.34, 1.818, 16.646], [6.71, 8.316, 22.514], [3.6, -0.507, 18.584], [9.432, 4.818, 22.32], [11.292, 6.205, 16.882], [5.872, 0.733, 12.225], [2.142, 8.479, 19.983], [0.165, 1.774, 14.654], [10.81, 4.225, 14.495], [0.485, 8.621, 15.248], [6.924, 6.447, 16.912], [10.231, 2.118, 18.43], [5.394, 1.395, 18.51], [2.023, 2.724, 17.274], [7.731, 2.755, 17.255], [9.105, 5.934, 16.395], [3.864, 9.242, 16.84], [2.977, -0.143, 16.004], [10.583, 5.877, 14.414], [1.499, 2.946, 18.821], [2.385, 1.788, 15.085], [8.542, 8.134, 15.951], [9.677, 9.399, 15.811], [2.042, 7.113, 15.231], [9.234, -0.204, 14.343], [7.806, 8.608, 19.049], [6.272, 7.82, 15.443], [4.112, 7.78, 15.828], [9.713, 3.818, 15.835]]}, "run_times": ["melt and quench of 2 cells with the learned potential PET-MAD, 64 runs (168 atoms): 2,280 to 5,525 s each on 4 vCPUs (AMD EPYC, Intel Xeon).", "r²SCAN relaxation, 128 runs (168 atoms): 89 to 735 s each on 16 vCPUs (AMD EPYC, Intel Xeon).", "HSE06 single point, 4 runs (168 atoms): 454 to 712 s each on 16 vCPUs (AMD EPYC)."]}